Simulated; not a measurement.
{"material": "amorphous Sb₃₉Ge₁₇Te₄₄", "family": "selector and phase-change alloys", "design": {"base": "Te", "second": "Sb", "second_percent": 39, "third": "Ge", "third_percent": 17, "fourth": null, "fourth_percent": 0}, "nominal_atomic_percent": {"Ge": 17.0, "Sb": 39.0, "Te": 44.0}, "method": "One cell of this glass, which learned potentials quenched from the melt and DFT then relaxed. One cell's values scatter about the glass's. The melts were cooled under a load, which was chosen to bring six trial glasses near their measured densities. So fast a quench leaves more disorder than a real glass has, and the composition may really crystallise or unmix. The cells were relaxed in r²SCAN+rVV10 at one k-point, without spin, first by VASP and then more tightly by our DFT code, which moved this cell's atoms by up to 0.04 Å. The density, the neighbours, the spectrum and HSE06's levels are our DFT code's, of the cells as it left them. The moduli, the formation energy and any dielectric constant are VASP's, of the cells as VASP had left them. A cell counts as relaxed if no force is over 0.15 eV/Å. A learned potential proposes how the ions follow a strain or a field, and directions in which it slides are pinned. That can leave one cell's modulus a fifth too high. The moduli are Voigt's averages, an upper bound. Neighbours are counted within 0.4 Å of the sum of their covalent radii but not across four-membered rings, and their means are over the atoms. The mean bond length averages each kind of bond's median. The formation energy is from the elements' crystals and molecules, whose runs had their own cutoff and k-meshes, with no correction. The electrons' responses are plain r²SCAN's. The spectrum is our DFT code's, of independent electrons on a 2×2×2 mesh, with the empty bands raised by HSE06's shift. Tauc's line is fitted where α is 100,000 to 400,000 per cm. The index is at 1550 nm, from that spectrum alone. The index leaves out the defects' absorption, below the Tauc gap or under 0.25 eV in r²SCAN. A nearly gapless cell's index can be a fifth from the others'. In plain r²SCAN this cell's gap is 0.31 eV at Γ, but 0.12 eV on the spectrum's mesh, so a gap at Γ overstates its band gap.", "check_against_measurements": {"summary": "Against measurements on chalcogenide films and glasses, this method's mean error, and its root-mean-square error in a change, were: density 3% low and 4% (32 cases, and 1 with no value); Young's modulus 14% low and 20% (32 cases); index 7% high and 11% (18 cases); dielectric constant κ 4% high and 24% (8 cases, and 2 with no value); Tauc gap 22% low and 29% (27 cases). Over amorphous materials of all sorts, they were 1% high and 2% for 50 bond lengths, and 1% high and 13% for 53 coordination numbers. Between like materials the Tauc gap did no better than predicting no change. There were too few cases to judge dielectric constant κ. No formation energy or thermal conductivity was compared. The check didn't have our DFT code's relaxation, spectra and levels, so the errors with those are untested.", "properties": {"density": {"bar": "met", "least_change_taken_as_resolved": "10%"}, "Young's modulus": {"bar": "missed, with an error in a change of 20%, against a bar of 13% and 44% for predicting no change", "least_change_taken_as_resolved": "22%"}, "refractive index": {"bar": "missed, with an error in a change of 11%, against a bar of 3.5% and 22% for predicting no change", "least_change_taken_as_resolved": "13%"}, "mean bond length": {"bar": "missed, with an error in a change of 2.7% among films, against a bar of 2% and 22% for predicting no change", "least_change_taken_as_resolved": "4%"}, "mean coordination number": {"bar": "missed, with an error in a change of 13% (15% among films), against a bar of 10% and 69% for predicting no change", "least_change_taken_as_resolved": "17%"}}, "failed": {"Tauc gap, between like materials": "an error in a change of 29%, against a bar of 9% and 24% for predicting no change"}}, "atoms_in_the_cell": {"Ge": 17, "Sb": 38, "Te": 43}, "density_g_per_cm3": 5.875, "youngs_modulus_gpa": null, "mean_coordination": 2.837, "mean_bond_length_angstrom": 2.811, "formation_energy_ev_per_atom": 0.058, "refractive_index": 5.334, "tauc_gap_ev": null, "bulk_modulus_gpa": null, "shear_modulus_gpa": null, "hse06_gap_between_levels_at_gamma_ev": 0.434, "failures": ["It gave no response to a field. As VASP had left it, its gap in r²SCAN is under 0.25 eV, which is too narrow for a finite field."], "structure_from_the_learned_potential": {"cubic_cell_side_angstrom": 14.632, "positions_angstrom": {"Ge": [[11.02, 13.64, 8.886], [3.239, 14.373, 4.303], [7.706, 4.683, 14.315], [1.861, 9.467, 14.572], [0.774, 5.621, 7.181], [1.307, 5.877, 2.889], [3.242, 0.98, 6.429], [8.445, 5.197, 4.916], [3.248, 1.106, 13.451], [11.405, 10.042, 0.632], [4.004, 12.694, 12.454], [2.956, 13.536, 10.365], [7.467, 7.796, 10.436], [0.216, 1.88, 1.704], [11.76, 5.506, 6.367], [2.584, 9.894, 10.261], [14.099, 8.943, 5.081]], "Sb": [[14.089, 12.82, 5.77], [3.906, 10.71, 1.174], [5.741, 1.772, 12.435], [6.454, 10.314, 9.826], [6.92, 8.382, 6.219], [4.361, 12.132, 5.268], [6.206, 5.452, 10.357], [2.384, 10.762, 3.668], [10.958, 7.371, 0.748], [0.334, 11.615, 13.812], [13.494, 2.396, 8.281], [2.823, 3.636, 9.854], [2.254, 7.059, 13.41], [4.692, 5.816, 6.357], [6.298, 12.376, 3.188], [10.808, 9.692, 7.145], [2.648, 13.208, 0.163], [8.433, 13.576, 9.485], [4.054, 3.568, 1.672], [2.867, 3.615, 6.955], [7.234, 4.469, 7.174], [10.763, 0.882, 12.502], [13.412, 11.464, 1.739], [9.409, 7.801, 12.338], [13.885, 6.935, 14.054], [11.875, 13.975, 1.344], [4.727, 14.104, 8.128], [8.034, 1.531, 3.407], [8.139, 7.961, 2.164], [3.764, 6.373, 9.062], [0.979, 13.313, 3.292], [7.289, 10.81, 14.269], [11.673, 11.4, 13.013], [13.461, 9.14, 12.093], [7.413, 0.159, 6.944], [9.53, 2.338, 7.466], [11.653, 3.605, 12.878], [8.607, 13.551, 4.649]], "Te": [[1.168, 7.759, 10.544], [12.881, 0.772, 3.526], [9.187, 4.774, 11.973], [10.195, 3.225, 4.563], [0.141, 8.408, 1.723], [6.421, 13.596, 12.537], [13.215, 7.654, 7.346], [1.971, 7.169, 5.144], [8.783, 6.993, 8.354], [12.111, 11.309, 9.032], [13.891, 3.893, 5.751], [12.693, 0.14, 10.566], [6.008, 9.375, 3.634], [13.549, 4.31, 1.764], [4.216, 9.665, 8.189], [11.836, 10.845, 4.73], [8.786, 1.597, 10.435], [2.165, 3.245, 3.729], [4.344, 10.082, 12.243], [10.939, 3.507, 0.947], [7.915, 10.884, 7.222], [3.521, 6.492, 1.501], [5.252, 4.892, 12.939], [0.031, 4.424, 10.025], [11.648, 7.595, 10.597], [6.078, 2.503, 5.209], [6.668, 8.028, 14.28], [11.492, 0.28, 6.657], [0.941, 11.879, 10.323], [2.041, 3.231, 14.31], [1.674, 0.945, 11.355], [11.308, 4.268, 8.801], [9.548, 7.643, 4.869], [0.934, 10.597, 6.701], [6.894, 5.417, 2.867], [4.825, 0.412, 2.324], [11.965, 6.885, 3.32], [0.985, 0.139, 7.47], [13.625, 0.514, 14.118], [5.462, 1.944, 9.306], [7.623, 1.982, 14.586], [9.103, 10.815, 11.982], [9.247, 11.059, 1.729]]}}, "structure_relaxed_by_dft": {"cubic_cell_side_angstrom": 14.748, "positions_angstrom": {"Ge": [[11.156, 13.736, 8.906], [3.393, 14.335, 4.482], [7.758, 4.726, 14.242], [1.774, 9.666, 0.009], [0.805, 5.617, 7.231], [1.208, 5.824, 2.915], [3.253, 0.853, 6.634], [8.449, 5.266, 4.954], [3.039, 1.154, 13.63], [11.506, 10.152, 0.82], [3.968, 12.835, 12.582], [2.912, 13.723, 10.524], [7.538, 7.972, 10.439], [0.186, 1.999, 1.805], [11.887, 5.537, 6.387], [2.727, 9.985, 10.247], [14.203, 8.786, 5.171]], "Sb": [[14.238, 12.754, 5.806], [3.889, 10.851, 1.221], [5.52, 1.787, 12.537], [6.57, 10.49, 9.754], [6.949, 8.46, 6.197], [4.762, 12.144, 5.257], [6.229, 5.636, 10.382], [2.636, 10.72, 3.823], [10.943, 7.502, 0.702], [0.281, 11.832, 13.964], [13.643, 2.437, 8.326], [2.838, 3.65, 9.999], [2.077, 7.303, 13.411], [4.704, 5.629, 6.408], [6.48, 12.881, 3.083], [10.92, 9.641, 7.327], [2.63, 13.27, 0.206], [8.586, 13.705, 9.513], [3.976, 3.824, 1.405], [2.827, 3.522, 7.12], [7.299, 4.483, 7.267], [11.095, 0.917, 12.604], [13.606, 11.669, 1.809], [9.349, 7.855, 12.483], [13.871, 7.21, 14.062], [12.047, 14.151, 1.52], [4.73, 14.192, 8.465], [8.251, 1.675, 3.434], [8.135, 7.951, 2.18], [3.75, 6.342, 9.095], [1.14, 13.197, 3.434], [7.38, 11.046, 14.656], [11.622, 11.529, 13.308], [13.457, 9.496, 12.209], [7.349, 0.056, 6.978], [9.6, 2.294, 7.536], [11.709, 3.751, 12.943], [8.797, 13.851, 4.649]], "Te": [[1.206, 7.924, 10.617], [13.221, 0.812, 3.654], [9.26, 4.834, 11.933], [10.283, 3.33, 4.69], [0.119, 8.425, 1.742], [6.375, 13.808, 12.517], [13.353, 7.553, 7.516], [1.922, 7.11, 5.168], [8.93, 7.046, 8.46], [12.168, 11.379, 9.169], [14.026, 3.928, 5.765], [12.874, 0.061, 10.579], [5.903, 9.095, 3.719], [13.547, 4.39, 1.669], [4.379, 9.611, 8.177], [11.922, 10.753, 4.909], [9.042, 1.551, 10.495], [2.351, 3.2, 3.609], [4.441, 10.258, 12.249], [10.945, 3.437, 0.867], [8.139, 10.924, 7.223], [3.391, 6.58, 1.531], [5.285, 5.12, 12.992], [0.056, 4.417, 10.12], [11.66, 7.804, 10.803], [6.227, 2.534, 5.256], [6.584, 8.305, 14.515], [11.603, 0.299, 6.701], [1.097, 11.948, 10.021], [1.893, 3.409, 14.249], [1.497, 0.897, 11.526], [11.384, 4.229, 8.772], [9.635, 7.659, 4.898], [0.959, 10.489, 6.667], [7.23, 5.229, 2.646], [4.899, 0.442, 2.468], [11.83, 6.572, 3.189], [0.89, 0.096, 7.417], [13.721, 0.56, 14.306], [5.715, 1.911, 9.397], [7.605, 2.019, 14.399], [9.073, 10.915, 12.285], [9.34, 11.106, 1.978]]}}, "structure_as_vasp_had_left_it": {"cubic_cell_side_angstrom": 14.757, "positions_angstrom": {"Ge": [[11.154, 13.751, 8.896], [3.383, 14.334, 4.48], [7.727, 4.743, 14.252], [1.777, 9.682, 0.019], [0.798, 5.614, 7.254], [1.2, 5.843, 2.926], [3.261, 0.853, 6.627], [8.437, 5.27, 4.954], [3.042, 1.153, 13.644], [11.505, 10.164, 0.813], [3.982, 12.847, 12.603], [2.931, 13.722, 10.531], [7.544, 7.981, 10.456], [0.192, 2.01, 1.779], [11.896, 5.538, 6.38], [2.735, 9.981, 10.263], [14.224, 8.795, 5.186]], "Sb": [[14.233, 12.749, 5.842], [3.902, 10.856, 1.238], [5.523, 1.794, 12.552], [6.579, 10.505, 9.775], [6.952, 8.469, 6.219], [4.781, 12.152, 5.255], [6.237, 5.638, 10.369], [2.642, 10.712, 3.843], [10.951, 7.507, 0.702], [0.28, 11.852, 13.971], [13.643, 2.42, 8.306], [2.839, 3.633, 10.004], [2.099, 7.306, 13.444], [4.69, 5.633, 6.384], [6.486, 12.907, 3.064], [10.919, 9.646, 7.331], [2.635, 13.284, 0.228], [8.579, 13.707, 9.519], [3.981, 3.834, 1.403], [2.82, 3.519, 7.117], [7.285, 4.461, 7.263], [11.072, 0.913, 12.597], [13.601, 11.683, 1.81], [9.36, 7.865, 12.505], [13.891, 7.207, 14.085], [12.048, 14.178, 1.516], [4.748, 14.184, 8.441], [8.277, 1.664, 3.434], [8.145, 7.964, 2.186], [3.74, 6.337, 9.086], [1.119, 13.187, 3.45], [7.373, 11.055, 14.648], [11.644, 11.54, 13.302], [13.486, 9.49, 12.217], [7.362, 0.057, 6.99], [9.599, 2.309, 7.524], [11.708, 3.746, 12.95], [8.806, 13.844, 4.658]], "Te": [[1.211, 7.917, 10.624], [13.253, 0.814, 3.651], [9.255, 4.843, 11.95], [10.295, 3.344, 4.694], [0.118, 8.445, 1.762], [6.394, 13.821, 12.542], [13.363, 7.551, 7.528], [1.941, 7.119, 5.188], [8.94, 7.064, 8.472], [12.181, 11.395, 9.164], [14.042, 3.933, 5.752], [12.873, 0.079, 10.57], [5.891, 9.07, 3.729], [13.549, 4.393, 1.662], [4.39, 9.604, 8.189], [11.953, 10.769, 4.905], [9.026, 1.556, 10.51], [2.347, 3.205, 3.606], [4.466, 10.265, 12.261], [10.946, 3.438, 0.874], [8.166, 10.944, 7.232], [3.391, 6.598, 1.533], [5.256, 5.111, 12.975], [0.051, 4.401, 10.118], [11.673, 7.804, 10.813], [6.22, 2.551, 5.223], [6.595, 8.299, 14.525], [11.609, 0.285, 6.677], [1.096, 11.945, 10.065], [1.89, 3.417, 14.253], [1.504, 0.891, 11.528], [11.389, 4.228, 8.774], [9.642, 7.661, 4.909], [0.979, 10.493, 6.687], [7.255, 5.229, 2.618], [4.882, 0.455, 2.465], [11.844, 6.592, 3.204], [0.905, 0.094, 7.446], [13.734, 0.559, 14.301], [5.704, 1.904, 9.396], [7.59, 2.033, 14.445], [9.084, 10.925, 12.279], [9.335, 11.128, 1.965]]}}, "notes_on_the_results": {"why_null": "Values of tauc_gap_ev that aren't known to be sound are left out. Values of youngs_modulus_gpa, bulk_modulus_gpa and shear_modulus_gpa that aren't known to be sound are left out."}, "run_times": ["melt and quench on a learned NEP in LAMMPS, and an anneal on PET-MAD-S 1.6, 6 runs (98 to 102 atoms): 743 to 1,766 s each on 4 vCPUs (AMD EPYC, Intel Xeon).", "r²SCAN+rVV10 relaxation in our DFT code, 4 runs (98 to 102 atoms): 56 to 362 s each on 8 vCPUs (AMD EPYC).", "r²SCAN optical spectrum and HSE06 levels in our DFT code, 4 runs (98 to 102 atoms): 160 to 199 s each on 16 vCPUs (AMD EPYC, Intel Xeon)."]}